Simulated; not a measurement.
{"formula": "C10H11N3O", "space_group": "Cc", "property": "relaxed structure and formation energy", "method": {"name": "r²SCAN+rVV10", "program": "dft", "known_error": "On molecular and organic crystals with hydrogen in our tests, none with a Hubbard U, it put 14 formation energies 0.1 eV per atom below their measured enthalpies, and made volumes 5% too small, on average. Its competing phases and elements may have used any of our builds. Put on one zero, their energies agreed within 0.13 meV per atom in nine of ten, but about one magnetic run in fifty ended in another state."}, "notes": ["The hull is built from a list of measured and predicted phases of these elements, in the same method. Most of those were relaxed by a learned potential and then loosely by DFT, which in a few left the potential's cell as it was.", "The formation energy leaves out zero-point energy, which matters with so much hydrogen, and in our tests those of compounds rich in N–H bonds lay 0.06 to 0.19 eV per atom below their measured enthalpies.", "The cohesive energy is relative to free atoms, and not to free molecules.", "An organic compound can lie far above the hull and still keep, since its bonds change only over high barriers.", "The groups are judged by their atoms' distances, and leave out bonds to metals.", "A label such as C1 counts that element's sites, in the structure's order.", "The formation energy is relative to graphite, H₂ molecules, O₂ molecules and N₂ molecules.", "Our list of phases has no other structure of this formula, so none was compared.", "In a crystal of molecules, the gap in r²SCAN+rVV10 was typically 35 to 45% narrower than by G₀W₀ in our tests."], "caution": "Some of these results are doubtful; see the notes after them.", "values": {"formation_energy_eV_per_atom": -0.062, "energy_above_hull_meV_per_atom": 244, "cohesive_energy_eV_per_atom": 4.86, "band_gap_eV": 2.59, "gap_is_direct": true, "least_direct_gap_eV": 2.59, "density_g_per_cm3": 1.35, "volume_Å3_per_atom": 9.3, "magnetic_order": "none", "covalent_groups_of_non_metals_per_formula_unit": {"C10H11N3O": 1}, "dimensions_of_bonding": 0, "is_polar": true, "nearest_neighbours_Å": {"H–N": 1.04, "C–H": 1.08, "C–O": 1.23, "C–N": 1.29, "C–C": 1.35}, "neighbours": {"C1": "1 O at 1.23 Å, 1 N at 1.36 Å and 1 C at 1.49 Å", "C2, C3, C5 and C6": "1 H at 1.08 to 1.09 Å and 2 C at 1.35 to 1.48 Å (C–C–C 119 to 126°)", "C4": "3 C (2 at 1.39 and 1 at 1.49 Å)", "C7, C8 and C9": "1 H at 1.09 Å, 1 N at 1.29 to 1.34 Å and 1 C at 1.38 to 1.43 Å (N–C–C 122 to 123°)", "C10": "3 H (1 at 1.09 and 2 at 1.10 Å) and 1 C at 1.48 Å", "H1, H2, H3, H4, H5, H6, H7, H8, H10 and H11": "1 C at 1.08 to 1.10 Å", "H9": "1 N at 1.04 Å, facing 1 N at 1.94 Å (N–H···N 167°)", "O": "1 C at 1.23 Å", "N1": "2 C at 1.34 Å (118° apart)", "N2": "1 C at 1.29 Å and 1 N at 1.36 Å (C–N–N 115°)", "N3": "1 H at 1.04 Å, 1 C at 1.36 Å and 1 N at 1.36 Å (C–N–N 120°)"}, "lowest_mixture_of_other_formulas": [{"formula": "C", "share_of_atoms": 0.4}, {"formula": "NH3", "space_group": "P2_13", "share_of_atoms": 0.32, "formation_energy_eV_per_atom": -0.365, "structure_is_from": "the Materials Project"}, {"formula": "NH3·H2O", "space_group": "Pbca", "share_of_atoms": 0.28, "formation_energy_eV_per_atom": -0.675}], "energy_above_that_mixture_meV_per_atom": 244}, "structure": {"cell": {"a": 8.799, "b": 12.635, "c": 8.866, "beta": 109.35}, "sites": [["C", "4a", 0, 0.0027, 0], ["C", "4a", 0.0105, 0.4071, 0.3796], ["C", "4a", 0.0986, 0.3822, 0.531], ["C", "4a", 0.1037, 0.0965, 0.067], ["C", "4a", 0.1395, 0.1736, 0.9715], ["C", "4a", 0.1714, 0.106, 0.2323], ["C", "4a", 0.2005, 0.4602, 0.6328], ["C", "4a", 0.2361, 0.2583, 0.0454], ["C", "4a", 0.262, 0.1951, 0.2948], ["C", "4a", 0.4115, 0.1675, 0.7577], ["H", "4a", 0.0157, 0.4884, 0.3408], ["H", "4a", 0.0986, 0.3023, 0.5766], ["H", "4a", 0.0957, 0.1681, 0.8423], ["H", "4a", 0.1503, 0.0456, 0.3094], ["H", "4a", 0.1988, 0.4605, 0.083], ["H", "4a", 0.2701, 0.3184, 0.9749], ["H", "4a", 0.31, 0.2074, 0.4231], ["H", "4a", 0.2888, 0.1374, 0.7017], ["H", "4a", 0.3731, 0.4062, 0.3005], ["H", "4a", 0.4069, 0.2464, 0.8059], ["H", "4a", 0.4637, 0.1746, 0.6615], ["O", "4a", 0.0167, 0.0815, 0.5733], ["N", "4a", 0.2934, 0.2709, 0.2041], ["N", "4a", 0.2951, 0.4378, 0.7751], ["N", "4a", 0.3895, 0.4806, 0.3534]], "relaxed_in": "r²SCAN+rVV10", "before_relaxation": {"source": "a measured one from the Crystallography Open Database", "space_group": "Cc", "cell": {"a": 9.578, "b": 12.619, "c": 9.209, "beta": 113.51}, "sites": [["C", "4a", 0, 0.0033, 0], ["C", "4a", 0.0154, 0.409, 0.3771], ["C", "4a", 0.1016, 0.3842, 0.528], ["C", "4a", 0.1041, 0.0967, 0.0672], ["C", "4a", 0.1451, 0.166, 0.9739], ["C", "4a", 0.1649, 0.1124, 0.2295], ["C", "4a", 0.2082, 0.4596, 0.6312], ["C", "4a", 0.2423, 0.2498, 0.0473], ["C", "4a", 0.2572, 0.1996, 0.2905], ["C", "4a", 0.4093, 0.1633, 0.7571], ["H", "4a", 0.023, 0.4778, 0.3448], ["H", "4a", 0.0925, 0.3176, 0.5665], ["H", "4a", 0.1085, 0.1567, 0.8648], ["H", "4a", 0.144, 0.0653, 0.296], ["H", "4a", 0.2132, 0.4732, 0.0922], ["H", "4a", 0.2709, 0.2954, 0.9848], ["H", "4a", 0.2942, 0.2113, 0.3991], ["H", "4a", 0.3083, 0.1344, 0.7183], ["H", "4a", 0.387, 0.42, 0.3074], ["H", "4a", 0.4101, 0.2313, 0.8044], ["H", "4a", 0.4407, 0.1712, 0.6709], ["O", "4a", 0.0143, 0.0789, 0.5756], ["N", "4a", 0.2964, 0.2679, 0.203], ["N", "4a", 0.2957, 0.438, 0.7737], ["N", "4a", 0.3938, 0.4806, 0.3524]]}}, "measured": ["Measured at an unlisted temperature: a = 9.578 Å, b = 12.619 Å, c = 9.209 Å and β = 113.51° (Yin et al., Acta Crystallographica E, 2008; COD 2219837). The relaxed volume is 8.9% smaller. In the measured cell, the relaxed fractional coordinates put every atom but H within 0.12 Å of its measured place, and every H within 0.31 Å. A measured place of H is often rough, above all where it was found with X-rays, which hardly see H and put it too near the atom that it is bonded to."], "notes_on_the_results": {"notes": ["DFT reaches this structure both by itself and after a learned potential has taken the relaxation's first steps. No distortion of lower symmetry was looked for, except any that an order of spins or orbitals brings, so the crystal may be unstable against one.", "Its volume ends 9% smaller and its cell's a ends 8% shorter than in the measured structure from which it began. The calculation leaves out thermal and zero-point expansion.", "The strongest bonds, judged by their lengths, form separate C₁₀H₁₁ON₃ groups, and the shortest contact between those is H–N at 1.94 Å. Between atoms other than H it is N–N at 2.96 Å.", "No moments survive from a start with parallel spins.", "The band gap is direct, at Γ."]}, "run_times": {"relaxation_and_ground_state": ["The learned potential PET-MAD, first guess at the structure, which DFT may not use (50 atoms): 41 s on 4 vCPUs (AMD EPYC).", "r²SCAN+rVV10 single point, 2 runs (50 atoms, 3×3×3 k-mesh, spin-polarised): 17 to 18 s each on 16 vCPUs (AMD EPYC).", "r²SCAN+rVV10 relaxation, 5 runs (50 atoms): from 10 s (16 k-points, 2 steps) to 41 s (3×3×3 k-mesh, 16 steps) on 16 vCPUs (AMD EPYC), summing to 1.7 min.", "r²SCAN+rVV10 single point with band energies, 2 runs (50 atoms, 3×3×3 k-mesh): 11 s (bands at 13 k-points) and 23 s (bands at 76 k-points) on 16 vCPUs (AMD EPYC).", "Together these used 49 vCPU-minutes."]}}